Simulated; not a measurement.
{"formula": "Co4GeN", "space_group": "C2/c", "property": "plasma frequency and Fermi velocity", "method": {"name": "r²SCAN", "program": "The DFT code and BoltzTraP2 26.3.1", "known_error": "In our tests on 28 metals, its plasma frequencies missed the measured ones by 13% in the median and were mostly too high, most of all in the magnets Fe and FeSn, at 1.7 and 2.6 times the measured."}, "notes": ["BoltzTraP2 interpolated the bands from 468 irreducible k-points. The sums over the Fermi surface are at 300 K, without spin–orbit coupling. The plasma frequency is Drude's, unscreened. All electrons are taken to have one mean free path λ, which isn't calculated. Correlations that make electrons heavier are left out.", "These are the figures of the magnetic order that is given, and can change much with that order.", "The remaining notes are on the crystal's structure and ground state.", "r²SCAN can give a metal moments that are too large, or that the real one lacks, and can choose the wrong order.", "r²SCAN puts the magnetic metals Cr, Fe and Co too low in energy beside many of their compounds, so this crystal's energy above the hull may be too high."], "structure": {"cell": {"a": 11.422, "b": 4.542, "c": 5.108, "beta": 107.6}, "sites": [["Co", "8f", 0.094, 0.0943, 0.9385], ["Co", "8f", 0.1891, 0.4364, 0.6618], ["Ge", "4e", 0, 0.3646, 0.25], ["N", "4c", 0.25, 0.25, 0]], "relaxed_in": "r²SCAN", "starting_structure": "a calculated one from the Alexandria database"}, "values": {"plasma_frequency_eV": 1.88, "rms_fermi_velocity_1e5_m_per_s": 1.78, "resistivity_times_mean_free_path_1e-16_ohm_m2": 27.0, "lowest_plasma_frequency_eV": 1.59, "highest_plasma_frequency_eV": 2.18, "resistivity_times_mean_free_path_along_best_axis_1e-16_ohm_m2": 19.6, "resistivity_times_mean_free_path_along_worst_axis_1e-16_ohm_m2": 38.2}, "ground_state": {"method": "r²SCAN", "program": "dft", "energy_above_hull_meV_per_atom": 173, "magnetic_order": "antiferromagnetic"}, "notes_on_the_results": {"notes": ["The plasma frequency is 2.18 eV along b, 1.83 at 19° from a and 1.59 at 19° from the normal to the ab plane, with a root mean square of 1.88. On their own k-mesh, these sums have 0.45 states per eV and atom at the Fermi level.", "The resistivity times λ is 19.6 × 10⁻¹⁶ Ω m² along b, 29.5 at 6° from [10−1] and 38.2 at 27° from the normal to the ab plane, with a harmonic mean of 27.0."]}, "run_times": {"this_property": ["r²SCAN single point with band energies, 3 runs (12 atoms, 768 k-points, spin-polarised): from 36 s (bands at 184 k-points) to 66 s (bands at 468 k-points) on 16 vCPUs (AMD EPYC), summing to 2.5 min.", "BoltzTraP2, band interpolation and Boltzmann transport, 2 runs (12 atoms, 12 bands): 6 s (468 irreducible k-points) and 7 s (184 irreducible k-points) on 4 vCPUs (Intel Xeon).", "Together these used 42 vCPU-minutes."]}}